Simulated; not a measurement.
{"material": "GaN with Zn on 33.3% of the cation sites and Nb on 16.7% of the cation sites, stress-free", "series": ["GaN with 16 X on cation sites and 8 Nb on cation sites, in a cell of 48 formula units, stress-free: the element X changes", "GaN with 2n Zn on cation sites and n Nb on cation sites, in a cell of 48 formula units, stress-free: the number n changes", "GaN with 16 Zn on cation sites and 8 X on cation sites, in a cell of 48 formula units, stress-free: the element X changes"], "method": "Plane-wave PAW DFT in our DFT code, with static nuclei, in a neutral periodic cell of 48 formula units, Ga24Zn16Nb8N48. Structures were searched with the learned potential PET-MAD, which also proposed the steps, and relaxed on r²SCAN+rVV10's forces at the k-point (¼, ¼, ¼). Values in r²SCAN, PBEsol and LDA are each relaxed again in that functional, on its own lattice, and HSE06's are single points on the r²SCAN+rVV10 structures. Energies, gaps and charges are taken on four k-points that include Γ, after a search for lower electronic states, which also tries spin in the main method, and in the others if the gap is narrow. A gap is between the last filled and the first empty level there, a defect's included. The smooth cutoff is centred at 570 eV, or 510 eV in HSE06. The cell's size and c/a are free, and it keeps its hexagonal shape. The cations are in one fixed quasi-random arrangement. Coordinations are Hoppe's effective ones, with their weighted bond lengths. The dopants' and vacancies' sites aren't searched again in the reversed state, so it can differ in energy. Uniform reversal is a climbing elastic band on which the columns of atoms along c are held in step. The atoms are otherwise free. A barrier is its top over the starting state. That top wasn't tested for a second unstable direction, so a lower way may lie beside it. The polarisation is half the charge that a reversal moves along c, by Berry phases. Those phases, and the images' and the reversed state's energies, are at (¼, ¼, ¼). The steepest slope is the field along c at which the band's own path would run downhill throughout. Nothing is relaxed in a field, so it only estimates the intrinsic coercive field. Real films switch by nuclei and moving walls, at lower fields. The free path holds no atoms, and its barrier depends on the cell's size. It was searched with PET-MAD, on which its way between the saddles rests. The other methods have only the saddle that is highest in the main one.", "known_errors": ["The checks against measurements give mean differences, for r²SCAN+rVV10 unless another method is named. Our marks were set beforehand. A value's is in brackets, and changes between compositions or stresses have to be within 50% of their size, with 80% going the right way.", "The polarisation, against the remanent one of AlScN, AlBN, AlYN, AlGdN, GaScN and ZnMgO films: 7% off on 15 values (mark 10%); the changes are 37% off; 6 of 6 go the right way. This met our marks.", "The steepest slope of a uniform reversal's energy against its polarisation, in stress-free cells, against alloy films' coercive fields: 4.0 times as large on 9 values (mark 50%). This missed our marks. In clamped AlScN it's 6 times. Films switch by nuclei and moving walls.", "That slope's relative changes, against those of coercive fields: the changes are 39% off; 12 of 14 go the right way. This met our marks.", "Barriers have no measured values. Other dopants weren't checked, nor the effects of vacancies.", "VASP's r²SCAN+rVV10 differs by 1% on 6 barriers (of 228 meV per formula unit on average).", "In undoped crystals, on 24 barriers (of 409 meV per formula unit on average), the differences from the RPA are 3% for r²SCAN+rVV10, 4% for r²SCAN, 8% for PBEsol, 4% for LDA and 2% for HSE06.", "The free path is searched twice, the second time harder, and the lower sound one is kept. ", "Our DFT code warns that the Berry phases' mesh is coarse, but 2×2×4 k-points changed 7 polarisations by 0.2% at most.", "Another quasi-random arrangement of the dopants changed 12 uniform barriers by 4% on average, and 19 meV per formula unit at most."], "starting_state": {"r²SCAN+rVV10": {"a_A": 3.259, "c_A": 5.204, "c_over_a": 1.597, "mean_u": 0.3815, "least_and_most_buckling_of_a_column_A": [0.52, 0.72], "volume_per_cation_site_A3": 23.93, "by_element": {"Ga": {"coordination": 3.9, "bond_A": 1.947, "bader_charge_e": 1.66}, "Nb": {"coordination": 3.9, "bond_A": 1.952, "bader_charge_e": 2.35}, "Zn": {"coordination": 3.8, "bond_A": 2.018, "bader_charge_e": 1.12}, "N": {"coordination": 3.9, "bond_A": 1.972, "bader_charge_e": -1.59}}}, "gap_eV": {"r²SCAN+rVV10": 1.0, "HSE06": 1.79}}, "uniform_reversal": {"by the layered hexagonal structure": {"motion": "Each buckled layer flattens, and buckles the other way.", "barrier_meV_per_formula_unit": {"r²SCAN+rVV10": 211.9, "r²SCAN": 221.3, "PBEsol": 196.5, "LDA": 200.7, "HSE06": 215.5}, "polarisation_uC_per_cm2": {"r²SCAN+rVV10": 122.3, "r²SCAN": 121.1, "PBEsol": 122.3, "LDA": 124.7}, "steepest_slope_as_a_field_there_and_back_MV_per_cm": {"r²SCAN+rVV10": [18.0, 21.7], "r²SCAN": [18.9, 23.0], "PBEsol": [16.5, 20.2], "LDA": [16.6, 20.1]}, "reversed_state's_energy_meV_per_formula_unit": {"r²SCAN+rVV10": -5.8, "r²SCAN": -5.9, "PBEsol": -5.4, "LDA": -5.6}, "r²SCAN+rVV10": {"anions'_mean_travel_against_the_cations_A": 1.215, "effective_charge_of_an_anion_over_that_travel_e": -3.01, "images": {"charge_switched_uC_per_cm2": [0.0, 7.3, 18.7, 36.2, 61.8, 92.8, 126.0, 157.7, 187.9, 212.7, 229.0, 239.0, 244.7], "energy_meV_per_formula_unit": [0.0, 10.7, 40.6, 85.6, 140.7, 191.2, 211.9, 193.2, 144.4, 86.3, 37.2, 5.2, -5.8], "largest_force_left_eV_per_A": 0.08}}, "top": {"r²SCAN+rVV10": {"a_A": 3.376, "c_A": 4.695, "c_over_a": 1.391, "mean_u": 0.5007, "least_and_most_buckling_of_a_column_A": [-0.03, 0.21], "volume_per_cation_site_A3": 23.17, "by_element": {"Ga": {"coordination": 3.9, "bond_A": 1.967, "bader_charge_e": 1.69}, "Nb": {"coordination": 4.1, "bond_A": 1.987, "bader_charge_e": 2.39}, "Zn": {"coordination": 3.5, "bond_A": 2.017, "bader_charge_e": 1.13}, "N": {"coordination": 3.8, "bond_A": 1.988, "bader_charge_e": -1.62}}}, "gap_eV": {"r²SCAN+rVV10": 1.57, "HSE06": 2.32}}}}, "lowest_free_path_found": {"search": "PET-MAD relaxed 10 paths, towards 1 reversed state. The one that was kept, by its r²SCAN+rVV10 top, began as the route by the layered hexagonal structure, taken by single columns. It has 17 high summits in PET-MAD, of which r²SCAN+rVV10 refined 1.", "barrier_meV_per_formula_unit": {"r²SCAN+rVV10": 58.4, "r²SCAN": 52.9, "PBEsol": 53.4, "LDA": 59.6, "HSE06": 46.8}, "r²SCAN+rVV10": {"barrier_eV_per_cell": 2.8, "barrier_over_the_lowest_uniform_one": 0.28, "columns_at_the_top": {"under a fifth of the way": 14, "on their way": 3, "over four fifths of the way": 7}}, "top": {"r²SCAN+rVV10": {"a_A": 3.272, "c_A": 5.266, "c_over_a": 1.609, "mean_u": 0.4661, "least_and_most_buckling_of_a_column_A": [-0.69, 0.74], "volume_per_cation_site_A3": 24.41, "by_element": {"Ga": {"coordination": 3.8, "bond_A": 1.943, "bader_charge_e": 1.67}, "Nb": {"coordination": 3.9, "bond_A": 1.949, "bader_charge_e": 2.35}, "Zn": {"coordination": 3.6, "bond_A": 2.005, "bader_charge_e": 1.12}, "N": {"coordination": 3.8, "bond_A": 1.965, "bader_charge_e": -1.6}}}, "gap_eV": {"r²SCAN+rVV10": 1.42, "HSE06": 2.25}}}, "changes": {"from": "GaN, stress-free", "the barrier to uniform reversal by the layered hexagonal structure, in meV per formula unit": {"r²SCAN+rVV10": -278.3, "r²SCAN": -274.1, "PBEsol": -271.6, "LDA": -286.3, "HSE06": -274.2, "methods_agree_on_the_sign": "yes"}, "the barrier on the lowest free path found, in meV per formula unit": {"r²SCAN+rVV10": -67.8, "r²SCAN": -67.1, "PBEsol": -65.1, "LDA": -67.0, "HSE06": -69.6, "methods_agree_on_the_sign": "yes"}, "the polarisation that reverses by the layered hexagonal structure, in μC/cm²": {"r²SCAN+rVV10": -11.9, "r²SCAN": -12.4, "PBEsol": -11.4, "LDA": -11.9, "methods_agree_on_the_sign": "yes"}}, "r²SCAN+rVV10_structure_at_the_top_by_the_layered_hexagonal_structure": {"cell_A": [[10.128, 0.0, 0.0], [0.0, 11.695, 0.0], [0.0, 0.0, 9.39]], "fractional_positions": {"Ga": "0.9923 0.0036 0.9721; 0.1645 0.2530 0.9666; 0.9907 0.0002 0.4699; 0.1725 0.2557 0.4708; 0.9964 0.1694 0.7137; 0.1592 0.4215 0.7195; 0.9961 0.6587 0.1860; 0.9988 0.4972 0.4653; 0.9909 0.6602 0.7544; 0.3353 0.1635 0.2094; 0.5046 0.4170 0.2184; 0.5036 0.2524 0.4704; 0.4968 0.9180 0.2137; 0.5059 0.9166 0.7226; 0.8346 0.2543 0.9559; 0.6668 0.9991 0.4834; 0.8278 0.2541 0.4831; 0.6697 0.1646 0.7307; 0.8366 0.4222 0.7230; 0.6669 0.4962 0.9567; 0.8316 0.9118 0.2171; 0.6675 0.4971 0.4832; 0.8324 0.7492 0.4795; 0.6720 0.6644 0.7231", "Nb": "0.0037 0.1678 0.2273; 0.1604 0.7479 0.4649; 0.1606 0.9219 0.7299; 0.3347 0.1673 0.7294; 0.3316 0.6665 0.1928; 0.3354 0.6636 0.7458; 0.6625 0.1604 0.2053; 0.6734 0.6612 0.2177", "Zn": "0.1681 0.4217 0.2166; 0.0007 0.4922 0.9773; 0.1551 0.7613 0.9791; 0.1697 0.9198 0.2368; 0.3348 0.9972 0.9846; 0.5025 0.2562 0.9647; 0.3417 0.0047 0.4553; 0.5020 0.4170 0.7222; 0.3345 0.4844 0.9711; 0.5122 0.7550 0.9663; 0.3350 0.4940 0.4688; 0.5021 0.7510 0.4742; 0.6704 0.9950 0.9515; 0.8410 0.4189 0.2148; 0.8302 0.7558 0.9571; 0.8285 0.9136 0.7274", "N": "0.0006 0.0048 0.2272; 0.1740 0.2477 0.2210; 0.9991 0.1696 0.4627; 0.1639 0.4141 0.4945; 0.9947 0.0069 0.7140; 0.1622 0.2456 0.7184; 0.9990 0.1687 0.9813; 0.1650 0.4106 0.9443; 0.0039 0.5037 0.2425; 0.1613 0.7466 0.2315; 0.9998 0.6671 0.4730; 0.1572 0.9188 0.4806; 0.9976 0.5057 0.7018; 0.1604 0.7502 0.7092; 0.9985 0.6652 0.9709; 0.1560 0.9263 0.9417; 0.3369 0.0016 0.2201; 0.4974 0.2430 0.2257; 0.3350 0.1752 0.4860; 0.5075 0.4143 0.4444; 0.3298 0.0010 0.7164; 0.5064 0.2465 0.7132; 0.3280 0.1704 0.9539; 0.5082 0.4190 0.9993; 0.3380 0.5075 0.2195; 0.4976 0.7529 0.2213; 0.3255 0.6680 0.4714; 0.5040 0.9178 0.4918; 0.3345 0.5045 0.7223; 0.5027 0.7407 0.7227; 0.3270 0.6714 0.9702; 0.4995 0.9184 0.9471; 0.6589 0.9970 0.2309; 0.8346 0.2461 0.2222; 0.6700 0.1671 0.4561; 0.8313 0.4143 0.4866; 0.6691 0.0054 0.7111; 0.8332 0.2485 0.7211; 0.6751 0.1688 0.9852; 0.8301 0.4140 0.9539; 0.6728 0.5011 0.2239; 0.8393 0.7433 0.2342; 0.6700 0.6619 0.4584; 0.8315 0.9160 0.4455; 0.6681 0.5028 0.7207; 0.8335 0.7470 0.7093; 0.6704 0.6595 0.9869; 0.8384 0.9199 0.0010"}}, "run_times": ["one route's r²SCAN+rVV10 relaxations and elastic bands in our DFT code, with starts and steps from PET-MAD (96 atoms): 1,402 s on 8 vCPUs (AMD EPYC).", "a search for paths with PET-MAD, and its r²SCAN+rVV10 saddles in our DFT code, 2 runs (96 atoms): 2,384 to 4,721 s each on 16 vCPUs (Intel Xeon).", "r²SCAN+rVV10 single points in our DFT code, with a search for lower electronic states and Bader charges (96 atoms): 3,140 s on 8 vCPUs (Intel Xeon).", "the phases, bands and saddle relaxed again in r²SCAN, in our DFT code, with steps from PET-MAD (96 atoms): 794 s on 8 vCPUs (Intel Xeon).", "r²SCAN single points in our DFT code, with a search for lower electronic states (96 atoms): 645 s on 8 vCPUs (Intel Xeon).", "the phases, bands and saddle relaxed again in PBEsol, in our DFT code, with steps from PET-MAD (96 atoms): 1,059 s on 8 vCPUs (Intel Xeon).", "PBEsol single points in our DFT code, with a search for lower electronic states (96 atoms): 379 s on 8 vCPUs (Intel Xeon).", "the phases, bands and saddle relaxed again in LDA, in our DFT code, with steps from PET-MAD (96 atoms): 1,387 s on 8 vCPUs (Intel Xeon).", "LDA single points in our DFT code, with a search for lower electronic states (96 atoms): 409 s on 8 vCPUs (Intel Xeon).", "HSE06 single points in our DFT code, with a search for lower electronic states (96 atoms): 3,717 s on 16 vCPUs (AMD EPYC).", "r²SCAN+rVV10 single points in our DFT code, with a search for lower electronic states and Berry phases (96 atoms): 411 s on 16 vCPUs (AMD EPYC).", "r²SCAN single points in our DFT code, with a search for lower electronic states and Berry phases (96 atoms): 952 s on 8 vCPUs (Intel Xeon).", "PBEsol single points in our DFT code, with a search for lower electronic states and Berry phases (96 atoms): 291 s on 8 vCPUs (Intel Xeon).", "LDA single points in our DFT code, with a search for lower electronic states and Berry phases (96 atoms): 185 s on 8 vCPUs (Intel Xeon)."]}